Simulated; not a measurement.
{"formula": "WO(PO4)", "space_group": "Pna2_1", "property": "a calculation that gave no result", "of": {"calculation": "a swap", "settings": {"elements": "electronegative"}}, "method": {"name": "a swap, for the crystal as relaxed in r²SCAN+U (U = 3 eV on W)", "program": "dft"}, "notes": ["The remaining notes are on the crystal's structure and ground state.", "A real form can lie above another if it is made at high pressure or temperature. DFT can also misrank two forms, as r²SCAN puts rutile above anatase, and hcp Co above bcc.", "The gap in r²SCAN+U may be too narrow, but a U on Mo or W can also open a gap in a crystal that is really a metal.", "The magnetic orders were compared without spin–orbit coupling, which is strong on W, and can change which is lowest.", "r²SCAN+U can choose the wrong magnetic order, or give one to a crystal that really has none.", "A U can give moments to a compound with one d electron that really has none, as it does the metal SrVO₃, and VO₂, whose ions really pair."], "structure": {"cell": {"a": 11.301, "b": 6.602, "c": 5.256}, "sites": [["W", "4a", 0.0614, 0.1677, 0], ["P", "4a", 0.1558, 0.47, 0.4925], ["O", "4a", 0.0073, 0.0212, 0.3052], ["O", "4a", 0.0868, 0.667, 0.5157], ["O", "4a", 0.119, 0.3219, 0.7007], ["O", "4a", 0.1328, 0.3709, 0.2321], ["O", "4a", 0.213, 0.0133, 1.0199]], "relaxed_in": "r²SCAN+U (U = 3 eV on W)", "starting_structure": "a measured one from the Crystallography Open Database"}, "ground_state": {"method": "r²SCAN+U", "program": "dft", "energy_above_hull_meV_per_atom": 6, "magnetic_order": "ferromagnetic"}, "notes_on_the_results": {"notes": ["The calculation didn't finish.", "The remaining notes are on the crystal's structure and ground state.", "The crystal lies 6 meV per atom above another structure of this formula, one from the Materials Project in space group P2_12_12_1."]}, "run_times": {"this_calculation": ["The learned potential PET-OMat, relaxations of a supercell with an antisite pair (112 atoms, 5 defect positions): 3.2 min on 16 vCPUs (AMD EPYC).", "r²SCAN+U relaxation in a fixed cell, with its SCF unconverged (112 atoms, 9 k-points, spin-polarised): 33 min on 16 vCPUs (AMD EPYC).", "r²SCAN+U relaxation in a fixed cell, unfinished (112 atoms, 9 k-points, spin-polarised): 5.0 h on 32 vCPUs (AMD EPYC).", "r²SCAN+U relaxation in a fixed cell, unfinished, 2 runs (112 atoms, 9 k-points, spin-polarised): 5.0 h each on 16 vCPUs (AMD EPYC).", "r²SCAN+U relaxation in a fixed cell, 2 runs (112 atoms, 9 k-points, spin-polarised): 17 min (38 steps) and 22 min (40 steps) on 16 vCPUs (AMD EPYC).", "r²SCAN+U single point (28 atoms, 108 k-points, spin-polarised): 27 s on 16 vCPUs (AMD EPYC).", "r²SCAN+U single point (28 atoms, 36 k-points, spin-polarised): 39 s on 4 vCPUs (AMD EPYC).", "Together these used 340 vCPU-hours."]}}